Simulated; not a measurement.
{"formula": "AgInTe2", "space_group": "I-42d", "property": "self-trapping of a carrier as a small polaron", "of": {"carrier": "hole"}, "method": {"name": "r²SCAN+rVV10 supercell at one k-point, searched from several distortions in PBEsol, with the carrier's self-interaction avoided by taking its energy from an orbital of the distorted, neutral cell and its forces from a run with a twentieth of it", "program": "VASP 6.6.1, with our DFT code for the permittivities", "known_error": "In 34 cases in oxides and halides, of which only three were free holes, it agreed with measurement on whether a carrier traps itself."}, "notes": ["A starting distortion around a single atom was calculated for Te and Ag, and for no other element.", "The values leave out spin–orbit coupling.", "The remaining notes are on the crystal's structure and ground state.", "r²SCAN+rVV10 puts Cu's and Ag's filled d levels too high, so such a compound's gap is typically 0.6 to 1.1 eV too narrow, and can close.", "With spin–orbit coupling a gap in r²SCAN+rVV10 is usually too narrow, so it needn't be nearer the real one than the gap without."], "values": {"trapping_energy_eV": 0.0}, "structure": {"cell": {"a": 6.476, "c": 12.758}, "sites": [["Ag", "4a", 0, 0, 0], ["In", "4b", 0, 0, 0.5], ["Te", "8d", 0.2457, 0.25, 0.125]], "relaxed_in": "r²SCAN+rVV10", "starting_structure": "a measured one from the Crystallography Open Database"}, "ground_state": {"method": "r²SCAN+rVV10", "program": "our DFT code", "energy_above_hull_meV_per_atom": 0, "magnetic_order": "none"}, "notes_on_the_results": {"notes": ["The supercell has 48 atoms, and its images lie 12.1 Å apart. In that cell, at one mean-value k-point, away from Γ, VASP relaxed four starting distortions with PBEsol, in which none bound the hole, and then the likeliest of them with r²SCAN+rVV10. In r²SCAN+rVV10, at that k-point, the undistorted cell's highest filled orbital is 64% on Te, 30% on Ag and 6% on In, counting only what lies within spheres about the atoms.", "No self-trapped hole was found. From the likeliest starting structure it spread too far to count as localised in both functionals, even when the forces that it exerts on the atoms were artificially increased. So the trapping energy is given as 0. A large polaron, wider than the cell, isn't ruled out."]}, "run_times": {"this_property": ["Our DFT code, r²SCAN single point, 2 runs (8 atoms): 7 s (32 k-points) and 9 s (147 k-points) on 4 vCPUs (Intel Xeon 6975P-C).", "Our DFT code, r²SCAN single point with band energies, 2 runs (8 atoms, 5×5×5 k-mesh): 8 s (bands at 3 k-points) and 17 s (bands at 61 k-points) on 4 vCPUs.", "Our DFT code, r²SCAN DFPT Γ-point phonons, permittivity and Born charges with their ground state (8 atoms, 147 k-points, 147-point k-mesh for the density and further k-points of its own for the field's response): 68 s on 16 vCPUs (AMD EPYC)."]}}